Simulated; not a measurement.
{"film": "amorphous In–Ga–Zn oxide (In:Ga:Zn = 1:1:4)", "defect": "an oxygen vacancy", "method": "Plane-wave PAW DFT in VASP 6.6.1, with the potentials In_d, Ga_d_GW, Zn, O and H, at 450 eV, in a periodic amorphous cell of about 72 metal atoms, made self-consistent at the one k-point (¼, ¼, ¼). Each run begins with a rough one in PBEsol, which in a charged cell gives a BRMIX warning, as it starts from neutral atoms. Every run is a single point at a structure that r²SCAN relaxed in our DFT code, in a cell that a learned potential had quenched. A defect's structure is a minimum from a search about one site. It needn't be the lowest there, nor its charge the stable one. The cell has one defect for about 100 O, and a uniform background cancels any charge. Its O are matched to the perfect film's by the least movement, which also names any vacant site, and a distance from the defect is from the nearest of that site and its H. The O K edge is the absorption of X-rays by one O's 1s electron, in the dipole approximation, as the mean of three polarisations. The cell is made self-consistent, without spin, with a whole 1s electron or half of one taken from that O and from the cell, in the meta-GGA r²SCAN or LAK. With that density held, the empty levels are found at four special k-points. A line's energy is its level, plus the cost in total energy of the whole hole in the same functional, plus one constant for each method, which puts crystalline ZnO's highest peak at 537.6 eV, the median of seven published spectra, which span 1.1 eV. Lines are Gaussians, 1 eV wide at half height, and there are no vibrations or excitations of a second electron. Everything is for 528 to 548 eV. The edge is where the cross-section first reaches 0.25 Mb, the mean energy is weighted by it, and a peak is a maximum that stands out by 3% of the highest. An initial-state shift is the depth of r²SCAN's 1s level with no hole, less the mean in the perfect cell. For that, the levels of the half of the atoms that lie furthest from the defect are aligned with the perfect cell's. The O is the hydroxyl's, or at a vacancy the one within 4 Å whose level the vacancy changes most, up or down. It's compared with the O at the same site of the perfect film. A film's spectrum would be the mean over all its O. The initial-state shifts aren't corrected for the charged defect's periodic images or background. In, Ga and Zn count as bonded to O within 2.65, 2.35 and 2.5 Å, and to H within 2.45, 2.2 and 2.25, and H to O within 1.3.", "film's_making": "The film is modelled by 6 cubic, periodic and stoichiometric cells of 156 atoms, with no surface and no hydrogen of their own. A learned potential cooled each from a melt, at 10 K/ps from 1,900 to 700 K, at no pressure. 2 more of this film's cells were dropped for beginning to crystallise. r²SCAN relaxed the cells to zero pressure, though a cube keeps a shear stress of about 1 GPa, and aged them: it put a vacancy (neutral, and +2) or a proton at each O, or a hydride beside each metal atom, relaxed, undid that and relaxed again, and kept any form that was over 0.04 eV lower with no O–O or metal–metal bond. A wider search can still find lower ones. A sputtered or ALD film isn't made so, and its structure may differ.", "known_errors": "At three sites in r²SCAN with a whole hole, a 3×3×3 mesh in place of the four k-points changed the cross-section by 1% on average, and moved the edge and peaks by at most 0.1 eV, though a faint peak can come or go. No larger cell was tried, and no second code has repeated a spectrum.", "lab_check": "Six measured peaks of crystalline β-Ga₂O₃, In₂O₃ and Mg(OH)₂ were compared with our nearest ones. On the scale that we had fixed beforehand, from the highest peaks of ZnO and MgO, r²SCAN's with a whole hole were 1.0 eV off on average, or 30% of the peaks' spacing, which misses our bar of 15%. That matched different peaks of MgO, so after seeing the spectra we set the scale here on ZnO alone. On it the miss is 0.5 eV (15%) with a whole hole in either functional, which is no fresh test. Half a hole does as well on the oxides, but gives no separate first peak in the hydroxide. The heights weren't checked, and we found no measured spectrum of a film like these or of a defect.", "series": "O K edges: oxygen vacancies in amorphous In–Ga–Zn oxide (In:Ga:Zn = 1:1:4)", "cell": {"name": "cell 4, site 118", "atoms_with_no_defect": "In12 Ga12 Zn48 O84", "side_Å": 12.52, "film's_density_g/cm³": 5.7}, "charge": "+2", "metals_about_the_vacant_site_in_the_perfect_film": "InZn3", "atoms_within_4_Å_of_the_defect_or_described_below,_by_their_numbers_in_this_cell,_xyz_in_Å": "the vacant site: 0.00 0.00 0.00; O 133: -1.25 1.41 -0.01; In 3: 0.55 1.29 1.42; Zn 56: -2.25 -0.11 0.77; Zn 33: -0.47 1.60 -1.78; Zn 34: 1.27 -1.38 -1.59; O 81: 0.71 0.16 -2.48; O 77: 2.00 1.71 -0.04; O 135: -1.37 0.24 2.40; O 127: 1.55 -0.14 2.56; O 106: -0.08 -2.75 -1.41; Zn 49: -1.89 -1.92 -1.57; Zn 37: 0.08 -1.35 2.90; O 84: -0.48 -2.78 1.73; O 104: -3.23 -1.39 -0.19; O 110: -2.08 -0.47 -2.88; O 118: 2.77 -2.19 -0.84; Zn 63: -2.42 2.93 0.56; Zn 62: 1.77 3.47 -0.66; O 99: 0.15 3.50 -1.82; O 150: 0.71 3.02 2.52", "O": "atom 133", "is": "the most changed O within 4 Å", "neighbours_(and_how_many_O_each_metal_has)": "Zn at 1.95 Å (4 O), Zn at 1.97 Å (3 O), Zn at 2.00 Å (4 O), In at 2.30 Å (5 O)", "from_the_defect_Å": 1.88, "in_the_perfect_film": "Zn at 1.89 Å (4 O), Zn at 1.99 Å (4 O), Zn at 2.03 Å (4 O), Zn at 2.08 Å (4 O)", "moved_from_there_Å": 1.27, "initial-state_shift_in_r²SCAN_eV": 0.74, "of_which_the_change_from_the_perfect_film_eV": 0.88, "absorption_in_the_perfect_film": {"cross-section_in_Mb_at_every_0.5_eV_from_528_eV": {"r²SCAN, whole hole": "0.00 0.00 0.00 0.00 0.00 0.01 0.04 0.11 0.22 0.36 0.54 0.79 1.05 1.10 0.99 1.00 0.99 0.90 0.82 0.75 0.69 0.65 0.63 0.55 0.47 0.48 0.52 0.52 0.43 0.36 0.36 0.38 0.35 0.31 0.29 0.31 0.29 0.28 0.33 0.42 0.43", "r²SCAN, half a hole": "0.00 0.00 0.00 0.00 0.01 0.04 0.10 0.16 0.24 0.35 0.50 0.71 0.90 0.96 1.03 1.13 1.16 1.08 0.97 0.92 0.93 0.94 0.83 0.66 0.61 0.67 0.74 0.64 0.51 0.47 0.48 0.47 0.41 0.37 0.36 0.34 0.30 0.34 0.44 0.47 0.42", "LAK, whole hole": "0.00 0.00 0.00 0.00 0.00 0.01 0.05 0.13 0.25 0.39 0.59 0.84 1.08 1.06 0.95 0.95 0.92 0.84 0.78 0.71 0.64 0.61 0.60 0.54 0.47 0.47 0.51 0.50 0.42 0.35 0.35 0.36 0.34 0.30 0.29 0.30 0.29 0.27 0.33 0.41 0.41"}, "peaks_in_eV_(and_Mb)": {"r²SCAN, whole hole": "534.3 (1.11), 541.2 (0.54)", "r²SCAN, half a hole": "535.8 (1.16), 541.0 (0.74), 547.3 (0.47)", "LAK, whole hole": "534.2 (1.10), 541.2 (0.52)"}, "edge_eV": {"r²SCAN, whole hole": 532.11, "r²SCAN, half a hole": 532.06, "LAK, whole hole": 532.01}, "mean_energy_eV": {"r²SCAN, whole hole": 538.45, "r²SCAN, half a hole": 538.71, "LAK, whole hole": 538.38}}, "absorption_with_the_defect": {"cross-section_in_Mb_at_every_0.5_eV_from_528_eV": {"r²SCAN, whole hole": "0.00 0.00 0.00 0.00 0.00 0.00 0.03 0.10 0.36 0.84 1.12 1.10 1.02 0.86 0.71 0.70 0.76 0.76 0.66 0.55 0.50 0.52 0.52 0.45 0.43 0.48 0.51 0.51 0.48 0.46 0.46 0.45 0.43 0.40 0.40 0.37 0.35 0.37 0.38 0.37 0.36", "r²SCAN, half a hole": "0.00 0.00 0.00 0.00 0.00 0.02 0.07 0.18 0.40 0.74 1.11 1.25 1.12 0.88 0.77 0.86 0.99 0.98 0.83 0.67 0.67 0.68 0.60 0.53 0.54 0.58 0.61 0.61 0.59 0.56 0.55 0.52 0.49 0.50 0.45 0.42 0.43 0.43 0.42 0.41 0.41", "LAK, whole hole": "0.00 0.00 0.00 0.00 0.00 0.01 0.04 0.15 0.51 0.99 1.08 1.01 0.95 0.81 0.69 0.67 0.72 0.72 0.61 0.51 0.48 0.51 0.51 0.43 0.42 0.47 0.50 0.48 0.46 0.44 0.44 0.43 0.41 0.39 0.39 0.37 0.34 0.36 0.38 0.36 0.35"}, "peaks_in_eV_(and_Mb)": {"r²SCAN, whole hole": "533.1 (1.13), 536.2 (0.77), 538.8 (0.53), 541.2 (0.52)", "r²SCAN, half a hole": "533.5 (1.25), 536.2 (1.01), 541.4 (0.62)", "LAK, whole hole": "532.8 (1.09), 536.3 (0.74), 538.7 (0.52), 541.0 (0.50)"}, "edge_eV": {"r²SCAN, whole hole": 531.84, "r²SCAN, half a hole": 531.69, "LAK, whole hole": 531.68}, "mean_energy_eV": {"r²SCAN, whole hole": 538.45, "r²SCAN, half a hole": 538.55, "LAK, whole hole": 538.36}}, "change_from_the_perfect_film_eV": {"edge": {"r²SCAN, whole hole": -0.27, "r²SCAN, half a hole": -0.37, "LAK, whole hole": -0.33}, "mean energy": {"r²SCAN, whole hole": 0.0, "r²SCAN, half a hole": -0.15, "LAK, whole hole": -0.02}}, "run_times": ["r²SCAN ground state, with core levels and field gradients, in VASP, 2 runs (155 to 156 atoms): 582 to 666 s each on 16 vCPUs (AMD EPYC, Intel Xeon).", "r²SCAN single point with a core hole, and its absorption at that density, in VASP, 2 runs (155 to 156 atoms): 1,758 to 2,588 s each on 16 vCPUs (AMD EPYC, Intel Xeon).", "r²SCAN single point with half a core hole, and its absorption at that density, in VASP, 2 runs (155 to 156 atoms): 1,235 to 1,490 s each on 16 vCPUs (AMD EPYC, Intel Xeon).", "LAK single point with a core hole, and its absorption at that density, in VASP, 2 runs (155 to 156 atoms): 1,220 to 2,268 s each on 16 vCPUs (AMD EPYC, Intel Xeon).", "LAK ground state, with core levels and field gradients, in VASP, 2 runs (155 to 156 atoms): 518 to 771 s each on 16 vCPUs (AMD EPYC, Intel Xeon)."]}